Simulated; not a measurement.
{"formula": "AlN", "crystal": "AlN", "space_group": "P6_3mc", "property": "how much a point defect lowers the lattice thermal conductivity", "of": {"defect": "O on N's site", "site": "2b (0.3333, 0.6667, 0.3833)", "charge": -1, "unpaired_electrons": 0, "guest's_distance_from_that_site_in_r²SCAN_Å": 0.89, "masses_amu": {"O": 16.0, "N": 14.0}, "1e20_per_cm3_as_percent_of_the_atoms": 0.1}, "series": ["Defects on N's site in AlN, at a charge of −1, as scatterers of heat", "O on N's site in AlN, at each charge, as a scatterer of heat", "O on N's site in different crystals, at a charge of −1, as a scatterer of heat"], "method": {"programs": "VASP 6.6.1 for the forces, phono3py 4.13 for three-phonon scattering and the Boltzmann equation, FourPhonon 1.3 for four-phonon scattering, and our own scripts for the sum over the three lowest branches, isotope scattering (by Tamura's formula), relaxations, force constants and T-matrix", "steps": ["The defect's spin and starting structure were taken from a separate search of ours in VASP, among several structures. By that search's energies in r²SCAN, set against HSE06's band edges, this is its stable charge for Fermi levels from 5.26 to 5.6 eV above the valence-band top, in a gap of 5.6 eV.", "It was relaxed in r²SCAN in supercells of 72 and 192 sites, and from r²SCAN's structure in HSE06 and in PBEsol in 72, each at that method's own lattice constants, in a uniform background charge. Since one k-point can distort a defect in the small supercell, r²SCAN relaxed it there with 3 symmetric ones, and the force that one alone then leaves was taken out of the other two methods' relaxations. Its distances and stretching constants are given for the large supercell in r²SCAN, and for the small one in the other two.", "In each of those, force constants were calculated for the guest and its first neighbours, and for any far-moved or spin-bearing atoms and their neighbours, by moves of ±0.02 Å, with symmetry used for equivalent atoms. In r²SCAN's small supercell that was done for the nearest 21 atoms, out to about the second neighbours, and every method takes the outer ones' part from there. HSE06 and PBEsol take the change from the small supercell to the large one from r²SCAN. Further out, to about 9 Å, the change in the force constants comes from the defect's strain and the pure crystal's third-order constants.", "Each phonon's rate of scattering is the T-matrix's, which holds to all orders for one defect in an endless crystal (after Mingo and others, 2010). It's averaged over the defect's orientations, multiplied by the concentration, and added to the phonon's other rates. A rate that is given for a frequency is a weighted mean over the phonons within about 12% of it, each scaled to it as the fourth power (or within about 20% and as the square, for the pure crystal's). So near a sharp resonance it can be far from the rate at that very frequency. Mass and bonds interfere, so their separate parts don't add up to the whole. A resonance here is a frequency at which one scattering channel's phase shift rises through an odd multiple of π/2, where that channel scatters as strongly as it can. It may be sharp or very broad, and is counted only if the shift goes on by at least 0.1π before it falls back. The shifts are found with the crystal's spectrum smoothed over about 0.2% of its highest frequency, so a resonance that needs a sharper feature of that spectrum, such as a flat band's edge, isn't counted. In 200 tests on coarser grids of frequencies and wavevectors, 96% gave the same result within 3%. In the others the lowest resonance moved by up to 60%, or was found on only one grid.", "The pure crystal was relaxed in each method, at 0 K and with no thermal expansion. HSE06's was relaxed in r²SCAN with the hybrid's change in the forces and stress added, as found in a supercell of 72 atoms.", "Its harmonic force constants come from moving each atom by ±0.02 Å, in r²SCAN in a supercell of 192 atoms. HSE06's and PBEsol's are those, plus the method's own difference from r²SCAN in 72 atoms. Each supercell has one k-point, away from Γ, and a cutoff of 420 eV. The dipoles' long-range part has VASP's Born charges in PBEsol, and the electronic permittivity in r²SCAN from our DFT code. It's multiplied by 1.01 in HSE06 and 0.92 in PBEsol, as fitted to their distant force constants.", "Its third- and fourth-order constants were fitted to the forces in small, randomly shaken supercells, in r²SCAN and in PBEsol. HSE06 has no fit of its own. It takes r²SCAN's, with the third order multiplied by 0.99, the ratio of the two methods' cubic forces in one shaken supercell.", "The conductivity is the lattice's alone, with three-phonon, four-phonon and natural isotope scattering, and is a mean over directions unless one is named. Relaxation times were summed over a mesh of 10,625 wavevectors, except in the three lowest branches, which our own script summed over 6,000 distinct ones that crowd towards Γ. There the three- and four-phonon rates are interpolated, with the three-phonon ones near Γ calculated on meshes two and four times as fine. For longer waves than were calculated, both are taken to fall as the square of the frequency. What the full solution of the Boltzmann equation adds to the relaxation times' result was taken from a mesh of 2,025 wavevectors, and the tunnelling between branches was added."], "known_error": "This method missed our pass mark against measurements at 300 K. For 11 impurities that give few free carriers, r²SCAN's added thermal resistivity is typically off by a factor of 1.6, either way, where the mark was 1.5. The worst three are off by 2.5 to 3, and the conductivity itself typically by 22%. Of 21 pairs of their samples that differ clearly, 15 are in the right order. A twelfth impurity gave no result. It's much worse for dopants that give free carriers. For five in Si, 3C-SiC and GaN, the measured added resistivity is typically four times r²SCAN's, and can be far more, probably because the carriers' own scattering is left out. So these values aren't those of a crystal with that many free carriers. The change in the force constants is cut off beyond the nearest atoms, in every method alike. Against r²SCAN's own forces for a frozen sound wave, on ten dopants, that put the bonds' part of the scattering off by about 10% in the middle of the acoustic band, and by a typical factor of 1.5 (2.7 at worst) at the lowest frequencies tested, either way. Against published calculations of 12 defects, r²SCAN's added resistivity is within 40% for nine. For three shallow dopants it's about two to four times smaller than theirs, which we haven't explained."}, "results": {"r²SCAN": {"mean_conductivity_at_300_K_without_free_carriers_W_per_m_K": {"pure": 339, "1e17 per cm³": 337, "1e18 per cm³": 322, "1e19 per cm³": 259, "1e20 per cm³": 117, "1e21 per cm³": 29.7}, "defects_per_cm3_that_lower_it_by": {"a tenth": 2.6e+18, "half": 4.4e+19}, "with_1e20_defects_per_cm3": {"fall_at_300_K_percent": 66, "added_thermal_resistivity_at_300_K_m_K_per_kW": 5.6, "conductivity_at_300_K_with_part_of_the_scattering_W_per_m_K": {"the change of mass alone": 338, "the change of the bonds alone": 118}, "other_conductivities_W_per_m_K": {"across c, at 300 K": {"pure": 347, "with_defects": 115}, "along c, at 300 K": {"pure": 324, "with_defects": 121}, "at 200 K": {"pure": 724, "with_defects": 146}, "at 400 K": {"pure": 219, "with_defects": 97.3}, "at 600 K": {"pure": 129, "with_defects": 72.9}, "with boundaries that limit free paths to 20 nm, at 300 K": {"pure": 36.8, "with_defects": 28.1}, "with boundaries that limit free paths to 100 nm, at 300 K": {"pure": 103, "with_defects": 57.1}, "with boundaries that limit free paths to 1000 nm, at 300 K": {"pure": 227, "with_defects": 85.6}}, "below_which_half_of_the_heat_is_carried_by_relaxation_times_at_300_K": {"frequency_THz": {"pure": 5.4}, "free_path_nm": {"pure": 280}}, "mean_scattering_rates_of_phonons_at_300_K_per_ns": {"2 THz": {"by_the_defects": 19, "by_their_mass_alone": 0.0006, "by_their_bonds_alone": 18, "in_the_pure_crystal": 3.2}, "3 THz": {"by_the_defects": 120, "by_their_mass_alone": 0.0031, "by_their_bonds_alone": 120, "in_the_pure_crystal": 7.0}, "4 THz": {"by_the_defects": 33, "by_their_mass_alone": 0.0098, "by_their_bonds_alone": 32, "in_the_pure_crystal": 13}, "6 THz": {"by_the_defects": 120, "by_their_mass_alone": 0.057, "by_their_bonds_alone": 120, "in_the_pure_crystal": 32}, "8 THz": {"by_the_defects": 110, "by_their_mass_alone": 0.28, "by_their_bonds_alone": 110, "in_the_pure_crystal": 63}, "12 THz": {"by_the_defects": 110, "by_their_mass_alone": 0.17, "by_their_bonds_alone": 120, "in_the_pure_crystal": 150}}}, "lowest_resonance": {"frequency_THz": 2.6}, "the_guest's_neighbours": [{"to": "1 Al", "distance_Å": 1.74, "stretching_constant_eV_per_Å2": 16.1}, {"to": "2 Al", "distance_Å": 1.83, "stretching_constant_eV_per_Å2": 9.3}, {"to": "1 Al", "distance_Å": 2.8, "stretching_constant_eV_per_Å2": 0.5}], "N's_neighbours_in_the_pure_crystal": [{"to": "3 Al", "distance_Å": 1.89, "stretching_constant_eV_per_Å2": 9.0}, {"to": "1 Al", "distance_Å": 1.9, "stretching_constant_eV_per_Å2": 8.2}], "principal_stiffnesses_against_moving_that_atom_alone_eV_per_Å2": {"O": [6.6, 18.5, 29.9], "N in the pure crystal": [21.3, 22.4, 22.4]}}, "HSE06": {"mean_conductivity_at_300_K_without_free_carriers_W_per_m_K": {"pure": 334, "1e17 per cm³": 332, "1e18 per cm³": 317, "1e19 per cm³": 255, "1e20 per cm³": 114, "1e21 per cm³": 27.4}, "defects_per_cm3_that_lower_it_by": {"a tenth": 2.6e+18, "half": 4.4e+19}, "with_1e20_defects_per_cm3": {"fall_at_300_K_percent": 66, "added_thermal_resistivity_at_300_K_m_K_per_kW": 5.8, "conductivity_at_300_K_with_part_of_the_scattering_W_per_m_K": {"the change of mass alone": 334, "the change of the bonds alone": 115}, "other_conductivities_W_per_m_K": {"across c, at 300 K": {"pure": 342, "with_defects": 112}, "along c, at 300 K": {"pure": 320, "with_defects": 118}, "at 200 K": {"pure": 712, "with_defects": 139}, "at 400 K": {"pure": 216, "with_defects": 95.7}, "at 600 K": {"pure": 127, "with_defects": 71.9}, "with boundaries that limit free paths to 20 nm, at 300 K": {"pure": 36.8, "with_defects": 28.1}, "with boundaries that limit free paths to 100 nm, at 300 K": {"pure": 102, "with_defects": 57.1}, "with boundaries that limit free paths to 1000 nm, at 300 K": {"pure": 224, "with_defects": 85.7}}, "below_which_half_of_the_heat_is_carried_by_relaxation_times_at_300_K": {"frequency_THz": {"pure": 5.3}, "free_path_nm": {"pure": 280}}, "mean_scattering_rates_of_phonons_at_300_K_per_ns": {"2 THz": {"by_their_mass_alone": 0.00062, "in_the_pure_crystal": 3.3}, "3 THz": {"by_their_mass_alone": 0.0031, "in_the_pure_crystal": 7.1}, "4 THz": {"by_the_defects": 30, "by_their_mass_alone": 0.01, "by_their_bonds_alone": 29, "in_the_pure_crystal": 14}, "6 THz": {"by_the_defects": 120, "by_their_mass_alone": 0.059, "by_their_bonds_alone": 120, "in_the_pure_crystal": 32}, "8 THz": {"by_the_defects": 110, "by_their_mass_alone": 0.27, "by_their_bonds_alone": 110, "in_the_pure_crystal": 65}, "12 THz": {"by_the_defects": 120, "by_their_mass_alone": 0.16, "by_their_bonds_alone": 120, "in_the_pure_crystal": 150}}}, "lowest_resonance": {"frequency_THz": 2.3}, "the_guest's_neighbours": [{"to": "1 Al", "distance_Å": 1.75, "stretching_constant_eV_per_Å2": 15.3}, {"to": "2 Al", "distance_Å": 1.83, "stretching_constant_eV_per_Å2": 8.9}, {"to": "1 Al", "distance_Å": 2.8, "stretching_constant_eV_per_Å2": 0.5}], "N's_neighbours_in_the_pure_crystal": [{"to": "3 Al", "distance_Å": 1.89, "stretching_constant_eV_per_Å2": 8.8}, {"to": "1 Al", "distance_Å": 1.9, "stretching_constant_eV_per_Å2": 7.9}], "principal_stiffnesses_against_moving_that_atom_alone_eV_per_Å2": {"O": [6.6, 18.5, 29.1], "N in the pure crystal": [21.2, 22.4, 22.4]}}, "PBEsol": {"mean_conductivity_at_300_K_without_free_carriers_W_per_m_K": {"pure": 308, "1e17 per cm³": 307, "1e18 per cm³": 295, "1e19 per cm³": 238, "1e20 per cm³": 110, "1e21 per cm³": 30.3}, "defects_per_cm3_that_lower_it_by": {"a tenth": 3e+18, "half": 4.7e+19}, "with_1e20_defects_per_cm3": {"fall_at_300_K_percent": 64, "added_thermal_resistivity_at_300_K_m_K_per_kW": 5.8, "conductivity_at_300_K_with_part_of_the_scattering_W_per_m_K": {"the change of mass alone": 307, "the change of the bonds alone": 110}, "other_conductivities_W_per_m_K": {"across c, at 300 K": {"pure": 314, "with_defects": 108}, "along c, at 300 K": {"pure": 297, "with_defects": 115}, "at 200 K": {"pure": 644, "with_defects": 140}, "at 400 K": {"pure": 201, "with_defects": 91.0}, "at 600 K": {"pure": 118, "with_defects": 67.8}, "with boundaries that limit free paths to 20 nm, at 300 K": {"pure": 35.5, "with_defects": 27.1}, "with boundaries that limit free paths to 100 nm, at 300 K": {"pure": 97.6, "with_defects": 53.9}, "with boundaries that limit free paths to 1000 nm, at 300 K": {"pure": 211, "with_defects": 79.8}}, "below_which_half_of_the_heat_is_carried_by_relaxation_times_at_300_K": {"frequency_THz": {"pure": 5.2}, "free_path_nm": {"pure": 260}}, "mean_scattering_rates_of_phonons_at_300_K_per_ns": {"2 THz": {"by_the_defects": 8.6, "by_their_mass_alone": 0.00071, "by_their_bonds_alone": 8.4, "in_the_pure_crystal": 3.7}, "3 THz": {"by_the_defects": 210, "by_their_mass_alone": 0.0036, "by_their_bonds_alone": 220, "in_the_pure_crystal": 7.8}, "4 THz": {"by_the_defects": 48, "by_their_mass_alone": 0.012, "by_their_bonds_alone": 45, "in_the_pure_crystal": 15}, "6 THz": {"by_the_defects": 100, "by_their_mass_alone": 0.075, "by_their_bonds_alone": 110, "in_the_pure_crystal": 36}, "8 THz": {"by_the_defects": 110, "by_their_mass_alone": 0.26, "by_their_bonds_alone": 110, "in_the_pure_crystal": 70}, "12 THz": {"by_the_defects": 110, "by_their_mass_alone": 0.16, "by_their_bonds_alone": 110, "in_the_pure_crystal": 180}}}, "lowest_resonance": {"frequency_THz": 2.8}, "the_guest's_neighbours": [{"to": "1 Al", "distance_Å": 1.76, "stretching_constant_eV_per_Å2": 14.5}, {"to": "2 Al", "distance_Å": 1.84, "stretching_constant_eV_per_Å2": 8.6}, {"to": "1 Al", "distance_Å": 2.79, "stretching_constant_eV_per_Å2": 0.5}], "N's_neighbours_in_the_pure_crystal": [{"to": "3 Al", "distance_Å": 1.89, "stretching_constant_eV_per_Å2": 8.8}, {"to": "1 Al", "distance_Å": 1.9, "stretching_constant_eV_per_Å2": 7.9}], "principal_stiffnesses_against_moving_that_atom_alone_eV_per_Å2": {"O": [5.5, 17.4, 27.3], "N in the pure crystal": [19.9, 21.1, 21.1]}}}, "structure": {"host": {"cell_in_Å": {"r²SCAN": {"a": 3.105, "c": 4.976}, "HSE06": {"a": 3.104, "c": 4.975}, "PBEsol": {"a": 3.113, "c": 4.982}}, "sites_in_r²SCAN": [["Al", "2b", 0.3333, 0.6667, 0.0017], ["N", "2b", 0.3333, 0.6667, 0.3833]], "starting_structure": "a measured one from the Crystallography Open Database"}, "the_guest's_place_in_r²SCAN_as_fractions_of_the_cell": [0.606, 0.803, 0.282], "nearby_atoms_in_r²SCAN_in_Å_from_the_guest_with_x_along_a_and_y_in_the_plane_of_a_and_b": [["O", 0.0, 0.0, 0.0], ["Al", -0.54, -0.31, -1.63], ["Al", 0.84, -1.21, 1.09], ["Al", -0.63, 1.33, 1.09], ["N", 2.51, -0.38, 0.53], ["N", 0.93, 2.37, 0.53], ["N", 0.98, -1.3, -2.09], ["N", -0.64, 1.5, -2.09], ["Al", -2.16, -1.24, 1.28], ["Al", 2.46, -0.37, -1.37], ["Al", 0.91, 2.32, -1.37], ["Al", 2.47, 1.43, 1.09], ["N", -2.14, -1.24, -1.99], ["N", -2.17, 2.3, 0.48], ["N", 0.91, -3.03, 0.48]]}, "notes": {"on all the methods": ["These values are for this defect alone, spread at random, with no clusters or precipitates. The higher concentrations may be far more than the crystal can dissolve.", "A charged defect comes with free carriers or with other defects that balance its charge, and their own scattering is left out, as is any heat that carriers conduct. For a shallow dopant, the free carriers can scatter more than the dopant does.", "The charge's pull on the ions is included only within the supercell. In 16 tests in r²SCAN, carrying it on to 11 Å by Coulomb's law typically raised the added resistivity by about 10% (from −4 to +21%), so it's probably a little low here, unless other charges screen that pull. The rates at the lowest frequencies typically rose by half, and at most nearly threefold, while some others fell. In 56 more tests it moved the lowest resonance by over 10% in about a tenth, and at most by a factor of two.", "In r²SCAN the guest has moved 0.9 Å off the site of the N that it replaces, so it isn't a plain substitution.", "Spin–orbit coupling is left out.", "In r²SCAN, the added resistivity at 1e20 per cm³ changes by 1.8% without the finest mesh of wavevectors, by relaxation times, and by 7.4% if the second neighbours' own force constants come from the strain alone.", "The pure crystal's own force constants and scattering rates were calculated once beforehand, in 203 core-hours, which the runs below leave out.", "VASP prints its BRMIX warning once in a charged cell's first, rough run, since that starts from neutral atoms' density. That one is harmless."]}, "run_times": ["r²SCAN relaxation in VASP, 3 runs (72 to 192 atoms): 380 to 1,534 s each on 32 vCPUs (AMD EPYC, Intel Xeon).", "r²SCAN relaxation in VASP (72 atoms): 70 s on 16 vCPUs (Intel Xeon).", "r²SCAN force constants in VASP, 2 runs (72 atoms): 732 to 2,150 s each on 16 vCPUs (AMD EPYC, Intel Xeon).", "the change in the force constants, and the supercell's stability, 4 runs: 1 to 3 s each on 4 vCPUs (AMD EPYC).", "r²SCAN force constants in VASP, 2 runs (192 atoms): 1,275 to 1,669 s each on 32 vCPUs (Intel Xeon).", "the T-matrix, and the Boltzmann equation in phono3py, 3 runs: 201 to 214 s each on 16 vCPUs (Intel Xeon).", "the scattering's phase shifts, for any resonances, 3 runs: 65 to 68 s each on 16 vCPUs (Intel Xeon).", "HSE06 relaxation in VASP (72 atoms): 282 s on 16 vCPUs (AMD EPYC).", "HSE06 force constants in VASP (72 atoms): 1,178 s on 16 vCPUs (Intel Xeon).", "PBEsol relaxation in VASP (72 atoms): 84 s on 16 vCPUs (Intel Xeon).", "PBEsol force constants in VASP (72 atoms): 480 s on 16 vCPUs (Intel Xeon)."]}